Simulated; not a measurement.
{"formula": "Zn2GeO4", "space_group": "R-3", "property": "surface energy and band edges", "of": {"face": "(1 1 -2 0)", "termination": "O, with 2 O at 0.35 Å beneath it as cut"}, "method": {"name": "r²SCAN on a slab, with HSE06 for the band edges that are marked so", "program": "dft", "known_error": "In our tests on ten faces, ionisation energies were on average 0.4 eV off in HSE06 and 0.8 in r²SCAN, and up to 1.1 and 1.7 too low (MgO), and seven faces' affinities 0.3 and 0.4 eV off on average, and up to 0.9 and 1.2; the surface energy is untested."}, "notes": ["The band edges are the crystal's own, and leave out the face's states in the gap.", "The cut isn't flat, but goes round some atoms.", "The cut breaks 10.2 Zn–O (1.94 to 1.98 Å) bonds per nm², for the two new faces together.", "The slab is bare and stoichiometric. A learned potential (PET-OMat) chose its cut and starting positions, from which r²SCAN relaxed it, with its middle held. A reconstruction may have been missed.", "The remaining notes are on the crystal's structure and ground state.", "A real form can lie above another if it is made at high pressure or temperature. DFT can also misrank two forms, as r²SCAN puts rutile above anatase, and hcp Co above bcc.", "The gap in r²SCAN is typically 20 to 30% too narrow, by our tests."], "caution": "Some of these results are doubtful; see the notes after them.", "values": {"surface_energy_J_per_m2": 1.06, "ionisation_energy_eV": 8.13, "electron_affinity_eV": 5.4, "ionisation_energy_hse06_eV": 9.07, "electron_affinity_hse06_eV": 5.0, "gap_at_face_eV": 1.98, "filled_surface_states_above_valence_top_eV": 0.75, "tensile_surface_stress_averaged_over_directions_N_per_m": -0.5, "outer_atoms_move_out_from_slab_middle_A": {"O": -0.1}}, "structure": {"cell": {"a": 14.249, "c": 9.516}, "sites": [["Zn", "18f", 0.0215, 0.2117, 0.0843], ["Zn", "18f", 0.0243, 0.2152, 0.4172], ["Ge", "18f", 0.0196, 0.2143, 0.7498], ["O", "18f", 0.0027, 0.3279, 0.7485], ["O", "18f", 0.0842, 0.2088, 0.9037], ["O", "18f", 0.0877, 0.2106, 0.5976], ["O", "18f", 0.1015, 0.2142, 0.2501]], "relaxed_in": "r²SCAN", "starting_structure": "a measured one from the Crystallography Open Database", "slab": {"atoms": 126, "thickness_A": 21.4, "surface_cell": {"a": 8.82, "b": 9.52, "gamma": 68.9}}}, "ground_state": {"method": "r²SCAN", "program": "dft", "energy_above_hull_meV_per_atom": 8, "magnetic_order": "none"}, "notes_on_the_results": {"notes": ["Relaxing forms new Zn–O bonds of 1.86 Å in place of severed ones.", "It moves Zn atoms by up to 1.4 Å, so the values are of a face that has rearranged, and may no longer end as it was cut.", "The surface stress isn't converged with thickness: a thinner slab gives -0.1 N/m.", "The remaining notes are on the crystal's structure and ground state.", "The crystal lies 8 meV per atom above another structure of this formula, one from Alexandria in space group P4_122."]}, "run_times": {"this_property": ["The learned potential PET-OMat, first guess at the structure, which DFT may not use (42 atoms): 10 s on 4 vCPUs (AMD EPYC).", "The learned potential PET-OMat, screening and relaxations of candidate slabs, 4 runs: from 2.4 min (at most 128 atoms, 1 face) to 11 min (at most 200 atoms, 6 faces) on 16 vCPUs (Intel Xeon), summing to 24 min.", "r²SCAN relaxation in a fixed cell, 6 runs (4 k-points, cell with vacuum): from 45 s (84 atoms, 5 steps) to 3.5 min (210 atoms, 6 steps) on 16 vCPUs (AMD EPYC), summing to 11 min.", "r²SCAN single point, 17 runs: from 13 s (42 atoms, 36 k-points) to 11 min (126 atoms, 49 k-points, cell with vacuum) on 16 vCPUs (AMD EPYC), summing to 38 min.", "r²SCAN single point with band energies, 4 runs: from 9 s (42 atoms, 3×3×3 k-mesh, bands at 1 k-point) to 5.0 min (210 atoms, 6 k-points, bands at 17 k-points, cell with vacuum) on 16 vCPUs (AMD EPYC), summing to 11 min.", "HSE06 single point (42 atoms, 3×3×3 k-mesh): 47 s on 16 vCPUs (AMD EPYC).", "HSE06 single point, 2 runs (cell with vacuum): 32 min (84 atoms, 4 k-points) and 57 min (126 atoms, 2 k-points) on 32 vCPUs.", "HSE06 single point (84 atoms, 4 k-points, cell with vacuum): 1.8 h on 16 vCPUs (AMD EPYC).", "Together these used 99 vCPU-hours.", "These runs were for 4 cuts of its faces together."]}}